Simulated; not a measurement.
{"material": "amorphous Cu₅₃Ni₃₃Si₁₄", "family": "amorphous metals", "design": {"base": "Cu", "second": "Si", "second_percent": 14, "third": "Ni", "third_percent": 33, "fourth": null, "fourth_percent": 0}, "nominal_atomic_percent": {"Cu": 53.0, "Ni": 33.0, "Si": 14.0}, "method": "One cell of this glass, which learned potentials quenched from the melt and DFT then relaxed. One cell's values scatter about the glass's. So fast a quench leaves more disorder than a real glass has, and the composition may really crystallise or unmix. VASP then calculated the cells in r²SCAN at one k-point, without spin. A cell counts as relaxed if no force is over 0.15 eV/Å. For the moduli, our DFT code relaxed the atoms of this cell further, to a tolerance of 0.01 eV/Å, in r²SCAN at one k-point, at VASP's volume and with spin treated as in VASP. No atom moved by more than 0.06 Å. Our DFT code then relaxed the atoms again under each of six strains, at ±1%. A cell gives no moduli if an atom then moves by over 0.15 Å. One k-point is coarse for a metal, so a finer mesh could move the moduli either way. The moduli are Voigt's averages, an upper bound. Neighbours are counted within the mean of their solid-angle shells, and their means are over the atoms. The mean bond length averages each kind of bond's median. The formation energy is from the elements' crystals and molecules, whose runs had their own cutoff and k-meshes, with no correction.", "check_against_measurements": {"summary": "Against measurements on amorphous metals, this method's mean error, and its root-mean-square error in a change, were: density 3% high and 9% (31 cases); Young's modulus 9% low and 17% (58 cases, and 2 with no value). Over amorphous materials of all sorts, they were 1% high and 2% for 50 bond lengths, and 1% high and 13% for 53 coordination numbers. No formation energy or thermal conductivity was compared. Magnetisations were compared almost only for alloys rich in Fe, Co and Ni. The spins start parallel, so a dilute alloy can keep a moment here and really be no ferromagnet, as Co₄₅Y₅₅ did, with 0.12 T. Moduli for which DFT relaxed the atoms under strain, as here, weren't compared with measurements. In those that were, a learned potential proposed how the atoms shift, which relaxes them less fully, and so gives stiffer values. So this record's method is probably further below measured moduli, on average, than that comparison shows.", "properties": {"density": {"bar": "missed, with an error in a change of 9%, against a bar of 5.5% and 80% for predicting no change", "least_change_taken_as_resolved": "10%"}, "Young's modulus": {"bar": "unchecked", "least_change_taken_as_resolved": "22%"}}}, "caution": "Some of these results are doubtful; see the notes after them.", "atoms_in_the_cell": {"Cu": 52, "Ni": 32, "Si": 14}, "density_g_per_cm3": 8.305, "youngs_modulus_gpa": 89.768, "mean_coordination": 12.061, "mean_bond_length_angstrom": 2.506, "formation_energy_ev_per_atom": -0.073, "bulk_modulus_gpa": 169.432, "shear_modulus_gpa": 31.794, "failures": [], "structure_from_the_learned_potential": {"cubic_cell_side_angstrom": 10.389, "positions_angstrom": {"Cu": [[1.389, 6.593, 2.611], [7.321, 4.051, 8.151], [9.858, 9.636, 7.193], [1.343, 9.584, 1.623], [2.407, 9.858, 7.907], [7.608, 0.287, 0.905], [8.822, 1.681, 7.613], [4.405, 8.629, 8.464], [9.055, 5.774, 7.821], [0.537, 5.707, 9.407], [3.409, 7.462, 1.479], [9.969, 7.137, 5.882], [4.702, 8.972, 3.072], [6.133, 10.045, 4.898], [1.099, 7.791, 7.904], [4.723, 4.904, 1.536], [5.868, 8.268, 6.674], [7.599, 2.028, 9.611], [2.335, 5.258, 0.612], [1.378, 3.125, 6.482], [9.464, 9.128, 1.289], [9.34, 4.076, 5.976], [1.432, 0.565, 3.619], [2.409, 8.699, 3.515], [2.708, 4.639, 2.874], [3.476, 6.789, 6.909], [5.354, 9.28, 0.67], [5.193, 6.854, 10.24], [3.61, 8.889, 5.636], [9.622, 6.616, 1.335], [6.742, 8.297, 9.025], [6.501, 3.961, 0.14], [9.361, 7.722, 9.418], [1.151, 7.6, 0.319], [3.061, 2.017, 8.06], [10.161, 3.609, 8.277], [5.777, 6.992, 2.159], [1.037, 5.507, 6.96], [2.384, 4.285, 8.575], [1.025, 9.195, 5.466], [4.723, 4.112, 4.154], [4.053, 2.536, 2.53], [7.497, 7.922, 0.854], [3.917, 6.604, 3.836], [10.132, 1.068, 1.838], [4.697, 0.363, 6.857], [2.949, 6.779, 9.249], [9.457, 10.359, 3.971], [0.179, 4.413, 2.141], [8.496, 10.0, 9.191], [10.202, 8.102, 3.535], [6.073, 0.212, 8.991]], "Ni": [[5.615, 1.66, 0.731], [5.833, 6.149, 7.96], [10.144, 2.646, 3.892], [3.424, 3.029, 0.167], [8.214, 1.704, 5.341], [7.529, 6.047, 9.744], [2.211, 2.756, 4.2], [1.802, 1.104, 10.388], [0.755, 1.27, 8.02], [8.23, 8.672, 5.132], [2.999, 4.812, 5.579], [6.85, 3.951, 5.77], [7.346, 10.195, 6.967], [7.632, 6.266, 5.886], [6.645, 5.381, 3.8], [7.799, 5.186, 1.776], [1.788, 6.899, 5.042], [2.249, 0.841, 5.988], [8.642, 2.853, 1.299], [0.493, 9.682, 9.593], [3.475, 0.332, 1.743], [5.836, 2.033, 4.686], [0.739, 3.321, 0.086], [3.86, 0.604, 4.232], [6.073, 7.64, 4.464], [5.291, 2.519, 8.865], [4.718, 4.045, 7.116], [6.335, 3.242, 2.448], [2.902, 9.188, 10.197], [9.318, 5.519, 3.927], [7.297, 9.315, 2.872], [7.792, 1.363, 3.039]], "Si": [[7.985, 7.194, 3.23], [5.666, 0.699, 2.734], [6.515, 2.02, 6.985], [3.978, 0.76, 9.854], [0.954, 4.748, 4.578], [9.874, 1.468, 9.893], [1.787, 2.403, 1.938], [0.034, 1.239, 5.763], [3.834, 2.463, 5.754], [8.062, 3.558, 3.811], [4.577, 4.724, 9.349], [9.062, 4.532, 10.284], [5.335, 5.832, 5.738], [8.186, 7.946, 7.302]]}}, "structure_relaxed_by_dft": {"cubic_cell_side_angstrom": 10.369, "positions_angstrom": {"Cu": [[1.316, 6.618, 2.54], [7.572, 3.732, 8.221], [9.743, 9.408, 7.219], [1.286, 9.882, 1.53], [2.464, 9.544, 7.722], [7.423, 10.364, 0.914], [8.763, 1.569, 7.573], [4.536, 8.778, 8.74], [9.034, 5.691, 7.776], [0.487, 5.656, 9.435], [3.392, 7.396, 1.472], [9.895, 7.133, 5.893], [4.605, 9.042, 3.135], [5.952, 10.096, 5.035], [1.041, 7.62, 7.93], [4.759, 4.944, 1.467], [5.641, 8.147, 6.835], [7.999, 2.082, 10.236], [2.356, 5.225, 0.603], [1.233, 2.992, 6.259], [9.504, 9.054, 1.256], [9.222, 4.042, 5.99], [1.347, 0.69, 3.604], [2.264, 8.754, 3.395], [2.875, 4.938, 2.96], [3.331, 6.922, 6.876], [5.265, 9.191, 0.75], [5.372, 6.772, 10.217], [3.63, 8.981, 5.492], [9.615, 6.303, 1.289], [6.85, 8.406, 9.151], [6.505, 3.995, 0.046], [9.364, 7.751, 9.389], [1.128, 7.623, 0.347], [2.978, 2.082, 7.974], [10.244, 3.475, 8.209], [5.643, 7.057, 2.315], [0.942, 5.424, 6.909], [2.367, 4.357, 8.519], [1.014, 9.15, 5.471], [4.683, 4.14, 4.273], [4.11, 2.706, 2.451], [7.497, 7.862, 1.02], [3.876, 6.803, 4.079], [9.979, 1.385, 1.603], [4.635, 0.367, 7.07], [3.033, 6.844, 9.285], [9.435, 10.28, 3.524], [0.61, 4.226, 2.287], [8.621, 10.083, 9.27], [10.111, 7.981, 3.57], [6.31, 0.426, 9.068]], "Ni": [[5.668, 1.762, 0.716], [6.174, 5.907, 7.92], [10.008, 2.63, 3.999], [3.496, 3.006, 0.078], [8.108, 1.15, 5.225], [7.73, 6.081, 9.745], [2.215, 2.897, 4.004], [1.938, 1.126, 10.116], [0.804, 0.988, 7.721], [8.266, 8.793, 5.154], [2.869, 4.847, 5.589], [6.683, 3.991, 6.006], [7.29, 9.977, 7.048], [7.679, 6.209, 5.764], [6.605, 5.319, 3.877], [7.396, 5.511, 1.677], [1.662, 6.854, 4.948], [2.31, 0.799, 5.874], [8.724, 3.506, 1.834], [0.6, 9.615, 9.475], [3.551, 0.473, 1.626], [5.856, 2.104, 4.616], [0.782, 3.304, 0.091], [3.801, 0.798, 4.074], [6.066, 7.722, 4.595], [5.308, 2.562, 8.709], [4.516, 4.173, 7.111], [6.362, 3.376, 2.425], [2.868, 9.228, 10.236], [9.196, 5.296, 3.697], [7.193, 9.317, 3.027], [7.768, 1.475, 2.787]], "Si": [[7.923, 7.148, 3.401], [5.658, 0.717, 2.705], [6.524, 1.861, 6.862], [4.115, 0.768, 9.712], [0.831, 4.722, 4.588], [10.139, 1.443, 9.593], [1.925, 2.213, 1.792], [10.319, 0.987, 5.628], [3.777, 2.488, 5.734], [7.85, 3.364, 4.129], [4.535, 4.761, 9.308], [9.018, 4.334, 10.157], [5.294, 5.905, 5.799], [7.992, 7.758, 7.304]]}}, "notes_on_the_results": {"known_limit": "A later test found that the cells of amorphous Cu₅₃Ni₃₃Si₁₄ have partly unmixed. On average, Cu is 73% of the atoms in a cell's richer half and 35% in the other, where a random mix would give about 61% and 45%. The means over the cells may therefore depend on their size, and needn't be a uniform film's."}, "run_times": ["tight r²SCAN relaxation in our DFT code, 6 runs (98 to 102 atoms): 23 to 74 s each on 16 vCPUs (AMD EPYC, Intel Xeon).", "r²SCAN relaxations in our DFT code at a strain of each sign, 26 runs (98 to 102 atoms): 39 to 130 s each on 16 vCPUs (AMD EPYC, Intel Xeon)."]}